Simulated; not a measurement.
{"formula": "CaMg9Ag3", "space_group": "C2/m", "property": "electric field gradients and quadrupole couplings", "method": {"name": "r²SCAN", "program": "dft", "known_error": "In our tests on 74 crystals, 83 quadrupole couplings of various elements lay typically 10% from the measured ones, and within 25% four times in five, though small ones can be far off."}, "notes": ["The gradients are for atoms at rest. Vzz is the tensor's principal value of largest size. A coupling is the size of eQVzz/h, for the isotope's tabulated quadrupole moment Q (Stone, IAEA, INDC(NDS)-0833, 2021). A site's number counts its element's sites in the structure's order."], "caution": "Some of these results are doubtful; see the notes after them.", "structure": {"cell": {"a": 5.663, "b": 14.184, "c": 7.511, "beta": 110.72}, "sites": [["Ca", "2a", 0, 0, 0], ["Mg", "2c", 0, 0, 0.5], ["Mg", "8j", 0.0973, 0.39, 0.2135], ["Mg", "8j", 0.1677, 0.1773, 0.3402], ["Ag", "2d", 0, 0.5, 0.5], ["Ag", "4e", 0.25, 0.25, 0]], "relaxed_in": "r²SCAN", "starting_structure": "a calculated one from the Alexandria database"}, "values": {"sites": {"Ca": {"Vzz_1e21_V_per_m2": -0.56, "asymmetry": 0.18, "isotope": "43Ca", "quadrupole_coupling_size_MHz": 0.549, "highest_NQR_line_MHz": 0.117}, "Mg1": {"Vzz_1e21_V_per_m2": -0.78, "asymmetry": 0.26, "Vzz_axis": "at 15° to its shortest bond (to Ag)", "isotope": "25Mg", "quadrupole_coupling_size_MHz": 3.76, "highest_NQR_line_MHz": 1.11}, "Mg2": {"Vzz_1e21_V_per_m2": -1.05, "asymmetry": 0.7, "Vzz_axis": "at 32° to its shortest bond (to Ag)", "isotope": "25Mg", "quadrupole_coupling_size_MHz": 5.06, "highest_NQR_line_MHz": 1.41}, "Mg3": {"Vzz_1e21_V_per_m2": -0.59, "asymmetry": 0.76, "Vzz_axis": "at 27° to its shortest bond (to Ag)", "isotope": "25Mg", "quadrupole_coupling_size_MHz": 2.86, "highest_NQR_line_MHz": 0.787}, "Ag1": {"Vzz_1e21_V_per_m2": -1.09, "asymmetry": 0.99}, "Ag2": {"Vzz_1e21_V_per_m2": -4.68, "asymmetry": 0.48}}}, "ground_state": {"method": "r²SCAN", "program": "dft", "energy_above_hull_meV_per_atom": 16, "magnetic_order": "none"}, "notes_on_the_results": {"notes": ["At Mg3, a coarser mesh of k-points changes the gradient by 5%.", "At Ca, Ag1 and Ag2, a coarser mesh of k-points may change the gradient by up to a quarter, or by 0.04 × 10²¹ V/m² where it is small.", "Where the asymmetry is near 1, Vzz's sign and axis say little."]}, "run_times": {"this_property": ["r²SCAN single point with electric field gradients, 2 runs (13 atoms): 20 s (375 k-points) and 32 s (756 k-points) on 16 vCPUs (AMD EPYC)."]}}